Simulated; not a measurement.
{"formula": "TeSeO4", "space_group": "Cc", "property": "point defect", "of": {"defect": "S on O's site", "site": ["O", "4a", 0.4988, 0.2544, 0.8238]}, "method": {"name": "HSE06 supercell at one k-point, with the atoms held where r²SCAN left them after a search in PBEsol, and corrected for its size", "program": "VASP 6.6.1, with our DFT code for the band gap and the permittivities, and pydefect 0.10.1 for the correction", "known_error": "This sort of defect wasn't checked systematically, but donors' levels deeper than 0.1 eV were 0.3 eV from measured ones on average, and anion vacancies' 0.5 eV."}, "notes": ["No charge more positive than +4 was calculated, though it may reach one, so a level may be missing. An electron that might trap itself beside it wasn't sought. Only the nearest neighbours are listed, so longer bonds may be left out.", "The remaining notes are on the crystal's structure and ground state.", "The gap in r²SCAN is typically 20 to 30% too narrow, by our tests.", "With spin–orbit coupling a gap in r²SCAN is usually too narrow, so it needn't be nearer the real one than the gap without."], "caution": "Some of these results are doubtful; see the notes after them.", "values": {"host_band_gap_eV": 4.19, "stable_charges": [4, 2, 0, -2], "further_charges_may_be_stable": true, "transition_levels": [{"charges": "+4/+2", "above_valence_band_eV": 0.75, "below_conduction_band_eV": 3.44}, {"charges": "+2/0", "above_valence_band_eV": 1.27, "below_conduction_band_eV": 2.92}, {"charges": "0/-2", "above_valence_band_eV": 2.92, "below_conduction_band_eV": 1.27}]}, "structure": {"cell": {"a": 8.078, "b": 12.558, "c": 4.462, "beta": 123.4}, "sites": [["Te", "4a", 0, 0.1107, 0], ["Se", "4a", 0.0014, 0.3777, 0.2583], ["O", "4a", 0.1881, 0.3902, 0.1809], ["O", "4a", 0.3146, 0.1068, 0.3123], ["O", "4a", 0.498, 0.4528, 0.885], ["O", "4a", 0.4988, 0.2544, 0.8238]], "relaxed_in": "r²SCAN", "starting_structure": "a measured one from the Crystallography Open Database"}, "ground_state": {"method": "r²SCAN", "program": "our DFT code", "energy_above_hull_meV_per_atom": 0, "magnetic_order": "none"}, "notes_on_the_results": {"notes": ["Charges from +4 to −2 were calculated, in a supercell of 60 atoms whose images lie 9.8 Å apart. There, at one mean-value k-point, away from Γ, VASP relaxed 24 defect structures with PBEsol, and then, with r²SCAN, the best at each charge that the defect held. A relaxation stops, often at its first step in the second functional, once it is predicted to gain under 4 meV more in the first or 8 meV in the second, and that gain is counted. One that runs out of steps may have up to 50 meV left. The size correction (after Kumagai and Oba) uses a static permittivity taken as 7 to 165 by axis. In our DFT code's perturbation theory with r²SCAN a polar vibration is too near zero in frequency to fix the permittivity, and that vibration is taken as real and very soft. Of three sites it is on the one that is lowest at a charge of 0, by 0.25 and 0.56 eV in PBEsol. Its other charges were started only there, and on another site its levels may differ. Of the eight sites that O has, only three were calculated.", "VASP then ran HSE06 on eight of the defect's structures and on the perfect cell, with the atoms held. Those are the states that were stable in r²SCAN or might become so, and the hybrid hasn't tested any other charge. The valence-band top is the perfect cell's highest level, moved by r²SCAN's step from its k-point to the true top, and the gap of 4.2 eV is HSE06's by our DFT code. These values leave out spin–orbit coupling, which narrows the ground state's gap by 0.13 eV.", "As the Fermi level rises through the gap, the defect's charge goes from +4 to +2, then 0, then −2. (+4/+2) lies 0.75 eV above the valence-band top and 3.44 eV below the conduction-band bottom. It takes more than one electron at once, but there the charge +3 lies 0.06 eV higher, so near that a negative U isn't shown. (+2/0) lies 1.27 eV above the valence-band top and 2.92 eV below the conduction-band bottom. It takes more than one electron at once (negative U), and there the charge +1 lies 0.80 eV higher. (0/−2) lies 2.92 eV above the valence-band top and 1.27 eV below the conduction-band bottom. It takes more than one electron at once (negative U), and there the charge −1 lies 0.33 eV higher.", "Counting from the valence-band top, the study from r²SCAN's energies, in the same gap, has (+4/+2) at 0.86 eV; (+2/0) at 1.16 eV; (0/−2) at 2.74 eV.", "At a charge of 0, it has 1 Se at 2.13 Å and 1 Te at 2.66 Å, where O had 1 Se at 1.69 Å and 1 Te at 2.23 Å, and lies 0.5 Å off the site. At a charge of −2, it has 1 Se at 2.13 Å and 1 Te at 2.59 Å, where O had 1 Se at 1.69 Å and 1 Te at 2.23 Å, and lies 0.6 Å off the site, and one O atom has moved 1.0 Å off its site. At a charge of +2, it has 1 O at 1.63 Å, where O had 1 Se at 1.69 Å and 1 Te at 2.23 Å, and lies 0.9 Å off the site, and one O atom has moved 1.3 Å towards the defect's site. At a charge of +4, it has 1 O at 1.55 Å, where O had 1 Se at 1.69 Å and 1 Te at 2.23 Å, and lies 1.2 Å off the site, and one O atom has moved 1.1 Å towards the defect's site.", "At a charge of +3, HSE06 leaves a force of 0.8 eV/Å, net of any in the perfect cell, on an atom of a localised state that misses being stable by 0.06 eV, so that state might gain up to some tenths of an eV by relaxing.", "HSE06 often makes so wide a gap too narrow, by a few tenths of an eV or, in the widest, by over 2 eV, so levels may lie further from one edge or both than is given, and one just inside the true gap may be missed.", "The remaining notes are on the crystal's structure and ground state.", "The crystal's structure is within 0.1 Å of space group Ima2.", "The crystal's relaxation began in space group P1 with 12 atoms in the primitive cell, and ended within 0.03 Å of the higher symmetry of space group Cc."]}, "run_times": {"this_property": ["Our DFT code, r²SCAN single point (12 atoms, 45 k-points): 9 s on 4 vCPUs (AMD EPYC).", "Our DFT code, r²SCAN single point (12 atoms, 210 k-points): 10 s on 16 vCPUs (AMD EPYC).", "Our DFT code, HSE06 single point with band energies (12 atoms, 45 k-points, bands at 6 k-points): 77 s on 16 vCPUs (AMD EPYC).", "Our DFT code, r²SCAN single point with band energies (12 atoms, 112 k-points, bands at 4 k-points): 23 s on 4 vCPUs (AMD EPYC).", "Our DFT code, r²SCAN DFPT Γ-point phonons, permittivity and Born charges with their ground state (12 atoms, 45 k-points, 256-point k-mesh for the density and further k-points of its own for the field's response): 62 s on 16 vCPUs (AMD EPYC).", "Our DFT code, r²SCAN DFPT Γ-point phonons with their ground state (12 atoms, 200 k-points): 77 s on 16 vCPUs (AMD EPYC).", "pydefect, finite-size charge corrections, 38 runs: 2 to 15 s each on 4 vCPUs (AMD EPYC), summing to 2.7 min.", "Its runs, timed or not, include those on the perfect crystal, and the semilocal search for the defect's structures."]}}